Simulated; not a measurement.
{"formula": "LiAgMn2Br6", "space_group": "R3", "property": "magnetic ground state among collinear orders", "method": {"name": "r²SCAN+U+rVV10 (U = 1.7 eV on Mn)", "program": "dft", "known_error": "On oxides and halides with a U in our tests, it told rightly whether a magnet has a net moment or is an antiferromagnet in 158 of 184, missed measured ordered moments by 0.3 μB on average, and gave an order to 10 of 11 that really have none. Its competing phases and elements may have used any of our builds. Put on one zero, their energies agreed within 0.13 meV per atom in nine of ten, but about one magnetic run in fifty ended in another state."}, "notes": ["The moments are spins alone, and a site's is that within a sphere whose radius is about 0.4 of its atom's shortest bond.", "A label such as Mn1 counts that element's sites, in the structure's order.", "In our tests on five chlorides and bromides, the gap in r²SCAN with a U was up to 1.5 eV too narrow."], "caution": "Some of these results are doubtful; see the notes after them.", "structure": {"cell": {"a": 6.838, "c": 18.537}, "sites": [["Li", "3a", 0, 0, 0], ["Ag", "3a", 0, 0, 0.4888], ["Mn", "3a", 0, 0, 0.1913], ["Mn", "3a", 0, 0, 0.6845], ["Br", "9b", 0.0148, 0.6742, 0.2652], ["Br", "9b", 0.0386, 0.3455, 0.763]], "relaxed_in": "r²SCAN+U+rVV10 (U = 1.7 eV on Mn)", "starting_structure": "a calculated one from the Alexandria database"}, "values": {"magnetic_order": "ferrimagnetic", "kind_of_order_is_decided_in_this_method": true, "net_moment_μB_per_formula_unit": 0.0, "site_moments_μB": {"Mn1": 4.54, "Mn2": -4.54}, "list_of_orders": [{"order": "the ground state's order (spins opposed in all of the Mn1–Mn2 pairs at 4.94 Å and all at 5.09 Å)", "energy_meV_per_magnetic_atom": -24}, {"order": "spins opposed in 2/3 of the Mn1–Mn2 pairs at 4.94 Å and 2/3 at 5.09 Å", "energy_meV_per_magnetic_atom": -16.9}, {"order": "spins opposed in none of the Mn1–Mn2 pairs at 4.94 Å and all at 5.09 Å", "energy_meV_per_magnetic_atom": -13.2}, {"order": "spins opposed in all of the Mn1–Mn2 pairs at 4.94 Å and none at 5.09 Å", "energy_meV_per_magnetic_atom": -12.9}, {"order": "parallel spins", "energy_meV_per_magnetic_atom": 0}]}, "ground_state": {"method": "r²SCAN+U+rVV10", "program": "dft", "energy_above_hull_meV_per_atom": 38}, "notes_on_the_results": {"notes": ["By their coarse meshes of k-points, the list's energies can be several meV off.", "Its opposed Mn moments are equal, as in an antiferromagnet, and it counts as ferrimagnetic only because no symmetry relates their sites. Spins are opposed in all of the Mn1–Mn2 pairs at 4.94 Å and in all at 5.09 Å.", "This is the lowest state found from eight collinear starts. The list's distances and energies, per Mn, are from rougher runs with fewer k-points, on the structure relaxed from parallel spins. With the full k-points, and relaxed only where that promised a gain, this state lies 24 meV per Mn below parallel spins. Relaxing this order promised next to no gain, so its structure is the one to which the parallel start relaxed. The list leaves out further states, from −12.9 up."]}}